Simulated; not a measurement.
{"material": "amorphous SiO₂/largely crystalline HfO₂ with an oxide layer of 75% Tc and 25% Zr", "family": "dipole layers between amorphous silica and largely crystalline hafnia", "design": {"dopant": "Tc", "codopant": "Zr", "share": 25}, "added_cations_1e14_per_cm2": {"Tc": 5.44, "Zr": 1.81}, "method": "Learned potentials made this structure. NEP89 quenched the two films, and PET-MAD relaxed them, and then, with every mass set to 25 u, melted the middle of the stack at 5000 K, held it at 3200 K for 4.5 ps, cooled it to 1400 K in 9 ps and then to 100 K, and relaxed it. r²SCAN at 500 eV (PAW, Γ point, dipole correction) then relaxed it for up to 12 steps, towards 0.12 eV/Å. Atoms tagged 0 stayed where the potentials put them, and those tagged 2 moved as one body. The undoped stacks' and crystalline oxides' values were calculated beforehand in the DFT code, with the same PAW files. A threshold shift is the vacuum step of a blank, which is the same stack with a layer of HfO₂, less this stack's. In trials with Tc alone, no chain of bonds joined the silica to the hafnia in 8 of 11 cells. The shift of such a cell is that of two separate faces with the oxide between them, and not of a bonded gate stack.", "check_against_measurements": "This method missed its check: for six elements, differences between mean shifts were 0.32 V off, where 0.25 was allowed and predicting no change gives 0.44. That supports a large change's direction, and not its size. The other quantities are unchecked. No measured shift was compared for Tc. No measured shift was compared for Zr.", "limits": "There is no silicon channel, gate metal or fixed charge, and the layer was put at the interface by hand. The potentials have no explicit long-range electrostatics. PET-MAD's energies favour large dipoles more than r²SCAN's do, so it probably exaggerates differences between layers. The slab's free faces can set its gap. The melt's height is fixed by an assumed volume for each oxide, which the added thickness mostly repeats.", "note": "This is one small glass. Its step scatters from glass to glass by 0.6 to 1.2 V, depending on the layer, so only the mean of many is a prediction. A state's shares are as the DFT code divides it among the atoms, and another division would give other shares.", "zero_of_the_shifts": "The blank only adds HfO₂ to HfO₂, which should shift nothing, yet its vacuum step lies 0.26 ± 0.05 V from that of the stack with no layer, for an unknown cause. So the zero of these shifts is unsure by about that much, and those from the blank were mostly more negative than the measured ones. This layer's mean shift is negative from the blank and positive from the stack with no layer, so the calculation doesn't show which way it moves a threshold.", "left_out_of_the_mean_because": "the gap was under 0.2 eV", "r2SCAN": {"vacuum_step_hafnia_less_silica_eV": 0.525, "slab_gap_eV": 0.022, "highest_filled_state_shares": {"O": 0.95, "Si": 0.0, "Hf": 0.04, "Tc": 0.01, "Zr": 0.0}, "lowest_empty_state_shares": {"O": 0.49, "Si": 0.01, "Hf": 0.0, "Tc": 0.5, "Zr": 0.0}, "threshold_shift_V": -2.133, "largest_force_left_eV_per_angstrom": 0.32, "dopants": {"Tc": {"effective_coordination_number": 3.87, "oxygen_bond_angstrom": 1.717, "share_of_its_oxygens_on_Si": 0.04, "share_of_its_oxygens_on_Hf": 0.39}, "Zr": {"effective_coordination_number": 4.98, "oxygen_bond_angstrom": 2.049, "share_of_its_oxygens_on_Si": 0.09, "share_of_its_oxygens_on_Hf": 0.73}}, "Si_O_Si_bridges": 47, "oxygens_on_one_Si": 2, "O_O_bonds": 0}, "structure_from_the_learned_potentials": {"cell_angstrom": [10.5, 10.5, 31.0], "elements": "O O O Si O Si O Si O O O Si Si O Si O Si O O Si O O O Si Si O O O Si Si O Si O Si O Si O Si O Si O O Si O Si O O O O Si O O O O O O O O O O Si O Si O Si O O O O O Si O Hf Hf O Hf O O O O O O Hf O Hf Hf O Hf O Hf O O O O O Hf Hf Hf O O Hf O Hf O O O O Hf Hf O O O Hf O O O Hf O O Hf O O O Hf O O O O O O Hf O Hf O O O Hf O O Hf O O Hf O O O O O O Tc O Zr Tc O O O O O Tc Zr O Tc O O O O O O O O O Tc O Tc O O O", "tags": "111010011010001111101001000000111001010101100100101101010011110010001110222112122122121111221112111212121121212122121122212221212111212212121221111111111111111111111111111111111", "positions_angstrom": [[2.691, 5.829, 9.775], [3.532, 1.502, 11.515], [4.689, 0.166, 9.622], [3.048, 6.274, 8.253], [5.859, 6.122, 9.808], [3.704, 4.766, 5.788], [3.866, 1.414, 7.299], [3.474, 0.076, 10.703], [0.741, 9.111, 12.079], [5.513, 8.206, 5.174], [6.565, 4.805, 11.918], [8.765, 9.824, 6.106], [5.03, 0.634, 8.115], [2.208, 0.648, 5.35], [2.17, 8.462, 12.525], [6.556, 9.974, 11.886], [5.685, 7.374, 8.784], [8.737, 8.57, 11.187], [8.555, 1.433, 9.578], [8.962, 6.721, 6.297], [4.383, 6.438, 11.895], [8.94, 5.704, 7.577], [10.147, 10.12, 5.262], [2.984, 5.823, 11.378], [7.987, 1.631, 8.093], [7.657, 6.452, 5.327], [0.04, 3.918, 8.734], [5.44, 9.821, 7.224], [5.764, 9.775, 5.617], [8.961, 4.293, 8.374], [3.377, 9.311, 11.727], [7.144, 8.645, 11.09], [0.653, 1.536, 8.537], [3.611, 1.467, 5.698], [2.461, 5.691, 5.185], [5.881, 6.165, 11.442], [8.666, 0.412, 7.296], [9.062, 1.824, 11.053], [1.766, 6.825, 7.432], [0.939, 10.484, 8.794], [6.324, 6.992, 7.371], [7.877, 4.211, 9.646], [3.646, 3.003, 10.861], [6.371, 1.542, 8.166], [6.106, 6.777, 5.765], [9.401, 0.461, 11.864], [8.414, 3.063, 7.444], [5.112, 5.533, 5.362], [2.214, 10.413, 9.744], [1.471, 6.856, 5.823], [6.49, 8.56, 9.601], [10.299, 9.735, 9.638], [4.819, 0.511, 5.022], [3.123, 4.24, 11.8], [8.879, 8.308, 6.702], [5.256, 3.188, 10.422], [3.632, 4.993, 7.409], [3.628, 3.132, 5.376], [0.025, 4.268, 16.179], [0.006, 2.592, 10.924], [9.989, 9.581, 11.208], [6.722, 7.398, 12.008], [1.202, 9.896, 5.768], [1.726, 8.403, 5.288], [6.831, 3.65, 10.817], [1.096, 9.805, 7.372], [4.09, 7.516, 8.452], [7.354, 10.024, 5.289], [7.735, 2.562, 11.648], [2.464, 3.0, 9.705], [0.859, 2.791, 9.528], [10.402, 6.494, 5.556], [4.023, 9.334, 25.544], [9.28, 9.329, 25.557], [5.17, 0.581, 25.978], [7.785, 5.804, 21.874], [1.412, 3.975, 22.354], [0.243, 2.329, 24.16], [6.762, 7.52, 22.315], [5.495, 5.832, 24.159], [5.166, 4.083, 25.974], [4.146, 0.045, 21.633], [4.019, 5.83, 25.544], [8.025, 2.329, 23.974], [1.001, 8.92, 18.693], [1.361, 0.581, 24.442], [2.547, 8.168, 19.806], [1.055, 3.651, 17.977], [5.407, 4.361, 18.197], [7.685, 2.392, 21.838], [0.246, 9.33, 24.161], [8.021, 5.832, 23.973], [7.83, 9.332, 20.692], [3.878, 2.39, 19.838], [9.955, 4.66, 18.888], [1.355, 7.579, 24.438], [3.181, 6.162, 21.87], [3.101, 6.456, 18.77], [9.052, 3.927, 21.771], [2.729, 0.585, 25.917], [2.519, 9.369, 21.646], [10.423, 7.575, 25.972], [3.174, 1.07, 18.419], [5.165, 7.581, 25.975], [1.218, 3.039, 19.991], [3.902, 4.052, 21.807], [7.984, 0.581, 25.935], [5.722, 9.356, 21.746], [4.02, 2.33, 25.546], [1.093, 9.923, 16.975], [2.768, 5.827, 23.955], [7.092, 5.451, 20.029], [1.357, 4.079, 24.439], [2.774, 9.341, 23.957], [9.426, 2.348, 14.017], [5.501, 9.334, 24.165], [2.58, 2.426, 21.565], [4.179, 7.988, 21.954], [2.726, 4.082, 25.913], [9.277, 2.326, 25.556], [0.24, 5.828, 24.156], [2.519, 4.845, 17.785], [7.98, 7.581, 25.93], [6.611, 4.081, 24.456], [10.422, 4.077, 25.974], [1.654, 0.687, 22.299], [2.773, 2.328, 23.956], [9.388, 1.175, 16.47], [2.726, 7.583, 25.907], [9.621, 10.497, 18.932], [0.214, 4.651, 20.88], [1.864, 5.77, 20.328], [9.275, 5.827, 25.555], [7.143, 7.806, 18.41], [7.979, 4.08, 25.93], [8.029, 9.338, 23.974], [5.34, 4.008, 20.333], [10.427, 0.578, 25.977], [0.149, 9.08, 20.986], [6.615, 0.582, 24.459], [6.704, 0.595, 22.354], [5.5, 2.331, 24.166], [6.61, 7.582, 24.456], [6.55, 4.118, 22.293], [5.445, 9.497, 19.552], [10.166, 6.873, 15.119], [8.561, 4.876, 14.211], [6.714, 2.55, 20.184], [4.449, 5.943, 20.159], [5.773, 8.754, 18.001], [9.909, 7.754, 18.603], [8.682, 6.259, 18.911], [9.376, 5.449, 15.552], [7.089, 3.019, 16.329], [1.999, 0.082, 19.673], [2.466, 8.59, 14.092], [8.042, 10.263, 14.347], [5.472, 1.037, 14.048], [9.494, 0.878, 14.824], [2.508, 9.032, 16.077], [6.397, 9.796, 16.834], [9.343, 10.109, 20.562], [1.978, 6.881, 12.078], [2.009, 7.598, 17.347], [1.706, 7.539, 22.387], [4.544, 2.056, 16.9], [5.57, 8.799, 14.332], [9.355, 1.083, 21.453], [9.438, 6.359, 20.893], [1.841, 1.995, 17.377], [3.827, 9.96, 17.296], [6.34, 10.151, 13.721], [4.667, 7.47, 17.508], [5.502, 3.483, 16.684], [4.94, 4.454, 15.428], [0.484, 0.154, 14.491], [8.225, 5.8, 16.833]]}, "structure_after_r2SCAN": {"cell_angstrom": [10.5, 10.5, 31.0], "elements": "O O O Si O Si O Si O O O Si Si O Si O Si O O Si O O O Si Si O O O Si Si O Si O Si O Si O Si O Si O O Si O Si O O O O Si O O O O O O O O O O Si O Si O Si O O O O O Si O Hf Hf O Hf O O O O O O Hf O Hf Hf O Hf O Hf O O O O O Hf Hf Hf O O Hf O Hf O O O O Hf Hf O O O Hf O O O Hf O O Hf O O O Hf O O O O O O Hf O Hf O O O Hf O O Hf O O Hf O O O O O O Tc O Zr Tc O O O O O Tc Zr O Tc O O O O O O O O O Tc O Tc O O O", "tags": "111010011010001111101001000000111001010101100100101101010011110010001110222112122122121111221112111212121121212122121122212221212111212212121221111111111111111111111111111111111", "positions_angstrom": [[2.694, 5.808, 9.761], [3.52, 1.497, 11.507], [4.668, 0.168, 9.61], [3.048, 6.274, 8.253], [5.862, 6.157, 9.816], [3.704, 4.766, 5.788], [3.866, 1.414, 7.299], [3.448, 0.082, 10.686], [0.712, 9.12, 12.041], [5.513, 8.206, 5.174], [6.58, 4.85, 11.901], [8.765, 9.824, 6.106], [5.03, 0.634, 8.115], [2.208, 0.648, 5.35], [2.14, 8.459, 12.471], [6.633, 10.087, 11.838], [5.684, 7.391, 8.781], [8.711, 8.566, 11.165], [8.556, 1.437, 9.57], [8.962, 6.721, 6.297], [4.353, 6.398, 11.898], [8.94, 5.704, 7.577], [10.147, 10.12, 5.262], [2.952, 5.806, 11.371], [7.987, 1.631, 8.093], [7.657, 6.452, 5.327], [0.04, 3.918, 8.734], [5.44, 9.821, 7.224], [5.764, 9.775, 5.617], [8.961, 4.293, 8.374], [3.352, 9.286, 11.656], [7.121, 8.69, 11.075], [0.632, 1.547, 8.508], [3.611, 1.467, 5.698], [2.461, 5.691, 5.185], [5.861, 6.199, 11.451], [8.666, 0.412, 7.296], [9.048, 1.842, 11.043], [1.766, 6.825, 7.432], [0.914, 10.498, 8.783], [6.324, 6.992, 7.371], [7.867, 4.227, 9.633], [3.626, 3.004, 10.867], [6.371, 1.542, 8.166], [6.106, 6.777, 5.765], [9.372, 0.469, 11.848], [8.414, 3.063, 7.444], [5.112, 5.533, 5.362], [2.184, 10.449, 9.731], [1.471, 6.856, 5.823], [6.476, 8.596, 9.58], [10.268, 9.75, 9.616], [4.819, 0.511, 5.022], [3.061, 4.225, 11.796], [8.879, 8.308, 6.702], [5.232, 3.226, 10.439], [3.632, 4.993, 7.409], [3.628, 3.132, 5.376], [-0.124, 4.362, 15.813], [0.004, 2.579, 10.91], [9.957, 9.585, 11.187], [6.623, 7.491, 12.01], [1.202, 9.896, 5.768], [1.726, 8.403, 5.288], [6.815, 3.684, 10.811], [1.096, 9.805, 7.372], [4.09, 7.516, 8.452], [7.354, 10.024, 5.289], [7.708, 2.57, 11.615], [2.46, 2.982, 9.692], [0.856, 2.786, 9.518], [10.402, 6.494, 5.556], [3.55, 9.569, 25.281], [8.807, 9.564, 25.293], [4.697, 0.816, 25.715], [7.391, 6.025, 21.593], [0.936, 4.199, 22.099], [-0.229, 2.564, 23.897], [6.342, 7.736, 22.038], [5.023, 6.068, 23.896], [4.693, 4.318, 25.71], [3.732, 0.201, 21.202], [3.546, 6.065, 25.281], [7.553, 2.564, 23.71], [0.557, 9.105, 18.406], [0.888, 0.816, 24.179], [2.072, 8.322, 19.556], [0.689, 3.652, 17.723], [4.953, 4.591, 17.952], [7.24, 2.601, 21.57], [-0.226, 9.565, 23.898], [7.548, 6.067, 23.71], [7.393, 9.576, 20.34], [3.467, 2.633, 19.717], [9.608, 4.869, 18.545], [0.883, 7.814, 24.175], [2.756, 6.397, 21.654], [2.622, 6.558, 18.57], [8.609, 4.137, 21.497], [2.257, 0.82, 25.654], [2.07, 9.585, 21.354], [9.95, 7.81, 25.708], [2.981, 1.178, 18.342], [4.693, 7.816, 25.712], [0.755, 3.17, 19.745], [3.465, 4.321, 21.628], [7.511, 0.816, 25.672], [5.318, 9.545, 21.488], [3.548, 2.565, 25.283], [0.924, 9.973, 16.642], [2.296, 6.062, 23.692], [6.716, 5.684, 19.746], [0.884, 4.314, 24.176], [2.302, 9.576, 23.694], [9.331, 2.606, 13.745], [5.028, 9.568, 23.902], [2.131, 2.68, 21.377], [3.74, 8.197, 21.745], [2.254, 4.317, 25.65], [8.805, 2.561, 25.293], [-0.232, 6.063, 23.893], [2.085, 4.912, 17.626], [7.508, 7.816, 25.667], [6.138, 4.316, 24.192], [9.95, 4.312, 25.711], [1.238, 0.915, 22.028], [2.301, 2.563, 23.692], [9.617, 1.719, 16.269], [2.254, 7.818, 25.644], [9.284, 10.785, 18.585], [-0.232, 4.813, 20.572], [1.448, 5.922, 20.122], [8.802, 6.062, 25.292], [6.521, 7.645, 17.924], [7.507, 4.315, 25.666], [7.557, 9.573, 23.711], [4.896, 4.247, 20.152], [9.954, 0.813, 25.714], [-0.287, 9.36, 20.722], [6.143, 0.817, 24.196], [6.238, 0.818, 22.088], [5.027, 2.566, 23.903], [6.138, 7.817, 24.193], [6.11, 4.355, 22.023], [5.088, 9.441, 19.298], [10.468, 7.018, 14.827], [8.648, 5.301, 13.778], [6.289, 2.802, 19.912], [4.041, 6.17, 19.927], [5.297, 8.832, 17.684], [9.317, 8.123, 18.416], [8.3, 6.447, 18.607], [9.451, 5.719, 15.19], [7.011, 3.376, 16.38], [1.6, 0.223, 19.388], [2.458, 8.61, 14.015], [8.092, 10.525, 14.408], [5.597, 1.336, 13.836], [9.575, 1.227, 14.663], [2.376, 8.88, 16.015], [6.123, 9.919, 16.696], [8.913, 10.347, 20.19], [1.94, 6.884, 12.017], [1.426, 7.595, 17.211], [1.249, 7.762, 22.119], [4.736, 1.929, 17.157], [5.577, 9.102, 14.222], [8.873, 1.289, 21.135], [9.041, 6.543, 20.586], [1.793, 2.127, 17.194], [3.6, 10.04, 17.182], [6.43, 10.409, 13.649], [4.054, 7.63, 17.054], [5.345, 3.475, 16.663], [4.586, 3.994, 15.252], [0.557, 0.589, 14.227], [8.292, 6.184, 16.404]]}, "run_times": ["melt and quench of 2 cells with the learned potential PET-MAD, 64 runs (177 atoms): 2,389 to 5,946 s each on 4 vCPUs (AMD EPYC, Intel Xeon).", "r²SCAN relaxation, 128 runs (177 atoms): 175 to 1,146 s each on 16 vCPUs (AMD EPYC, Intel Xeon).", "HSE06 single point, 2 runs (177 atoms): 829 to 1,433 s each on 16 vCPUs (AMD EPYC, Intel Xeon)."]}